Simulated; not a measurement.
{"formula": "K2NaHgF6", "space_group": "P2_1/c", "property": "Bader charges", "method": {"name": "r²SCAN, with Bader's analysis of the density", "program": "our DFT code", "known_error": "In our tests on over 100 crystals, our DFT code's and VASP's mean charges of an element differed by 0.01 e in the median, and by about 0.3 e at most, in perchlorates, where our DFT code's match a calculation with all the electrons."}, "notes": ["Sites are numbered by element in the order of the structure's list, and are given only where an element's atoms differ by 0.05 e or more.", "A Bader charge is not an oxidation state: in a salt it's usually smaller, and in an alloy it also counts how the atoms share the space.", "Our own script averages the atoms' charges, and gives any maximum of the density on a bond between two like atoms of a non-metal or metalloid to those atoms.", "The values leave out spin–orbit coupling.", "The remaining notes are on the crystal's structure and ground state.", "r²SCAN can choose the wrong magnetic order, or give one to a crystal that really has none."], "caution": "The crystal's structure or ground state is in some doubt; see the notes after the results.", "values": {"mean_charges_e": {"K": 0.9, "Na": 0.9, "Hg": 1.58, "F": -0.71}, "charges_of_unlike_sites_e": {"F1": -0.81, "F2": -0.68, "F3": -0.66}, "mean_basin_volumes_Å3": {"K": 19.4, "Na": 7.8, "Hg": 15.6, "F": 16.4}}, "structure": {"cell": {"a": 6.186, "b": 6.193, "c": 10.22, "beta": 124.78}, "sites": [["K", "4e", 0.2261, 0.0434, 0.7419], ["Na", "2a", 0, 0, 0], ["Hg", "2d", 0.5, 0, 0.5], ["F", "4e", 0.159, 0.2179, 0.4541], ["F", "4e", 0.2608, 0.7261, 0.4595], ["F", "4e", 0.3447, 0.0249, 0.2588]], "relaxed_in": "r²SCAN", "starting_structure": "a calculated one from the Alexandria database"}, "ground_state": {"method": "r²SCAN", "program": "our DFT code", "energy_above_hull_meV_per_atom": 0, "magnetic_order": "ferromagnetic", "kind_of_order_is_decided_in_this_method": false}, "notes_on_the_results": {"notes": ["The remaining notes are on the crystal's structure and ground state.", "The magnetic order is undecided, since the lowest states are too close to rank with confidence.", "The gap depends on the order: in r²SCAN and on the same k-points, another state, with opposed spins and no net moment, has a gap that is 0.06 eV wider.", "In r²SCAN, a gap as narrow as this crystal's is often half the real one, or less."]}, "run_times": {"this_property": ["Our DFT code, r²SCAN single point with Bader charges (20 atoms, 120 k-points, spin-polarised): 31 s on 16 vCPUs (Intel Xeon)."]}}